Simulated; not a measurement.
{"material": "ErGa₃ on β-Ga₂O₃(100)", "family": "contacts to zinc oxide and gallium oxide", "design": {"semiconductor": "beta-Ga2O3", "face": "(100)", "contact": "ErGa3"}, "name": "ErGa₃ on β-Ga₂O₃(100)", "semiconductor": "beta-Ga2O3", "semiconductor_face": "(100)", "contact": "ErGa3", "contact_structure": "relaxed from COD 1525486", "contact_space_group": "Pm-3m", "spin": "none, so any magnetic order is left out", "terminating_element": null, "segregated_element": null, "method": "Periodic cells of alternating semiconductor and contact, each with two interfaces and its own orientation of the contact, which takes the strain. The learned potential PET-MAD chose each cell's endings and arrangement. The DFT code then relaxed all but the semiconductor's middle in r²SCAN (PAW, 480 eV). That build's own runs of the bulk crystals set its energies and levels against tables of the crystals' lattices, energies of formation and HSE06 band edges. A barrier joins r²SCAN's Fermi level to the bulk's HSE06 band edges through the electrostatic potential in that middle. It and the interface energy are means of the cell's two interfaces. The interface energy is against the bulk semiconductor and the strained contact, whose strain energy is the learned potential's, at the chemical potentials given, which are in the middle of any range that is left free, and against the pure element for any added atoms. That with no reservoir has each cell at the potentials that favour it least, of those that the two crystals allow. A relaxation has settled once its forces are under 0.12 eV/Å and the next step promises under 0.03 eV, or once they are under 0.35 eV/Å and two steps have gained under 0.03 eV.", "check_against_measurements": {"summary": "This method failed its comparison with measurements on such contacts. Against published electron barriers of 28 contacts on ZnO and β-Ga₂O₃, it was 0.57 eV off (root mean square), and 0.28 eV too low on average. The difference between two contacts was 0.75 eV off, which is worse than the 0.25 eV of predicting none, as it makes barriers vary with the metal far more than measured ones do. Compounds and interface energies are unchecked. That comparison came before the search was made to favour stoichiometric faces, and a rerun of most of its cases was still worse than predicting none. The calculated gaps of ZnO and β-Ga₂O₃ are only 2.50 and 4.19 eV, against a measured 3.35 (as quoted in Allen's thesis, University of Canterbury, 2008) and 4.88 (as quoted by Mock et al., Physical Review B 96, 245205, 2017), so hole barriers are probably too low. So these values are this method's, and aren't known to be a real contact's.", "properties": {}}, "notes": ["the 4f electrons of Er are held in the core, as for a trivalent atom", "every interface is clean and at 0 K; the search lets the outer 3 to 4 Å of each crystal mix, which for a reactive metal can take up most or all of the contact, as that may be only 11 Å thick", "the search is short and can miss the lowest arrangement, and the barriers have no image lowering or band bending", "the k-mesh is shifted to leave out the zone's centre, so states at a band's very edge aren't sampled; a negative barrier means that the Fermi level lies in the band, and its size is rough", "the learned potential was given Y in place of Er", "in choosing the cells, any more or less O than a stoichiometric face has was priced at whichever end of the semiconductor's range of chemical potentials favours it least"], "caution": "Some of these results are doubtful; see the notes after them.", "electron_barrier_eV": 0.13, "hole_barrier_eV": 4.05, "hse06_band_gap_eV": 4.19, "interface_energy_J_per_m2": -1.53, "interface_energy_with_no_reservoir_J_per_m2": -0.28, "values_are": "means over the cells", "cells_without_a_result": 0, "barrier_standard_error_eV": 0.54, "barrier_standard_error_is": "from the difference between a cell's two interfaces", "chemical_potentials_against_the_elements_eV": {"Ga": -0.36, "O": -3.24, "Er": -1.08}, "cells": [{"contact_face": "(100)", "contact_strains_percent": [2.2, -2.3], "area_angstrom2": 35.3, "formula": "Er11Ga49O47", "electron_barrier_eV": 0.13, "hole_barrier_eV": 4.05, "interface_energy_J_per_m2": -1.53, "rough_electron_barriers_at_the_semiconductors_upper_and_lower_faces_from_the_field_in_its_middle_eV": [-0.4, 0.67], "k_mesh": [6, 4, 1], "largest_force_eV_per_angstrom": 0.065, "relaxation_settled": true, "thickest_mixed_layer_angstrom": 4.0, "contact_atoms": 31, "contact_atoms_over_3.6_angstrom_from_the_semiconductors": 19, "structure_from_the_learned_potential": {"lattice_angstrom": [[0.0, 5.808, 0.0], [-6.077, 0.0, 0.0], [0.128, -0.473, 41.669]], "species": ["Ga", "Ga", "Ga", "Ga", "Ga", "Ga", "Er", "Er", "O", "O", "O", "Ga", "Er", "Ga", "O", "O", "O", "O", "Ga", "Ga", "Ga", "Ga", "O", "O", "O", "O", "O", "O", "O", "O", "Ga", "Ga", "Ga", "Ga", "O", "O", "O", "O", "Ga", "Ga", "Ga", "Ga", "O", "O", "O", "O", "O", "O", "O", "O", "Ga", "Ga", "Ga", "Ga", "O", "O", "O", "O", "Ga", "Ga", "Ga", "Ga", "O", "O", "O", "O", "O", "O", "O", "O", "Ga", "Ga", "Ga", "Ga", "O", "O", "O", "O", "Ga", "Ga", "Er", "O", "O", "O", "O", "Er", "Er", "Ga", "Ga", "Ga", "Er", "Ga", "Ga", "Ga", "Ga", "Ga", "Ga", "Er", "Er", "Ga", "Ga", "Ga", "Ga", "Ga", "Ga", "Er", "Er"], "cartesian_positions_angstrom": [[-2.824, 2.951, -15.6], [-0.245, 2.946, -15.625], [-2.796, 5.511, -15.569], [-0.256, 5.507, -15.579], [-4.564, 1.3, -16.346], [-1.506, 4.138, -13.64], [-1.519, 1.244, -12.946], [-4.553, 5.163, -12.838], [-5.89, 0.736, -11.842], [-3.214, 0.727, -11.831], [-4.557, 3.986, -10.965], [-2.786, 4.462, -10.099], [-4.556, 1.426, -10.13], [-0.252, 4.462, -10.098], [-5.946, 0.095, -9.015], [-3.172, 0.092, -9.012], [-3.121, 2.94, -8.842], [-5.993, 2.94, -8.842], [-1.519, 2.871, -7.848], [-4.558, 3.047, -7.581], [-0.016, 5.777, -7.101], [-3.022, 5.778, -7.1], [-1.518, 4.522, -7.063], [-1.518, 1.325, -6.9], [-4.558, 1.38, -6.869], [-4.557, 4.629, -6.807], [-3.013, 0.162, -5.072], [-0.024, 0.162, -5.072], [-3.038, 2.77, -4.931], [0.0, 2.77, -4.931], [-1.519, 1.561, -4.864], [-4.557, 1.561, -4.864], [-3.038, 4.38, -4.054], [0.0, 4.38, -4.054], [-1.519, 4.423, -3.02], [-4.557, 4.423, -3.02], [-1.519, 1.426, -2.931], [-4.557, 1.426, -2.931], [0.0, 1.469, -1.897], [-3.038, 1.469, -1.897], [-1.519, 4.288, -1.087], [-4.557, 4.288, -1.087], [0.0, 3.079, -1.02], [-3.038, 3.079, -1.02], [0.0, 5.69, -0.913], [-3.038, 5.69, -0.913], [-1.519, 4.504, 0.913], [-4.557, 4.504, 0.913], [-1.519, 1.308, 1.02], [-4.557, 1.308, 1.02], [0.0, 0.099, 1.087], [-3.038, 0.099, 1.087], [-1.519, 2.918, 1.897], [-4.557, 2.918, 1.897], [0.0, 2.961, 2.931], [-3.038, 2.961, 2.931], [0.0, 5.772, 3.02], [-3.038, 5.772, 3.02], [-4.557, 0.006, 4.054], [-1.519, 0.006, 4.054], [0.0, 2.826, 4.864], [-3.038, 2.826, 4.864], [-4.557, 1.616, 4.931], [-1.519, 1.616, 4.931], [-4.558, 4.233, 5.082], [-1.517, 4.236, 5.09], [-6.072, 3.05, 6.934], [-3.041, 3.051, 6.928], [-6.071, 5.594, 7.092], [-3.045, 5.596, 7.077], [-4.557, 4.411, 7.053], [-1.522, 4.419, 7.054], [-3.113, 1.445, 7.844], [-5.987, 1.448, 7.854], [-1.514, 1.366, 8.763], [-4.546, 1.53, 9.008], [-4.557, 4.438, 9.126], [-1.54, 4.2, 9.293], [-3.114, 4.67, 10.187], [-6.026, 4.668, 10.147], [-1.538, 2.002, 10.751], [-0.12, 0.316, 11.323], [-2.93, 6.127, 11.348], [-3.052, 3.383, 11.598], [-0.005, 3.38, 11.557], [-4.573, 1.695, 12.072], [-1.473, 4.933, 12.847], [-1.406, 2.567, 14.671], [-3.197, 0.712, 14.835], [0.331, 0.665, 14.817], [-4.454, 3.719, 15.121], [-0.077, 5.157, 17.082], [-2.743, 2.282, 17.077], [-2.731, 5.15, 17.064], [-0.093, 2.283, 17.074], [-4.447, 0.797, 18.748], [-1.41, 3.718, 19.194], [-4.448, 3.702, 19.225], [-1.411, 0.812, 19.384], [-2.827, 5.042, 21.506], [0.006, 2.398, 21.502], [0.015, 5.041, 21.508], [-2.816, 2.404, 21.509], [-4.446, 0.827, 22.793], [-1.407, 3.714, 23.717], [-4.442, 3.74, 23.828], [-1.413, 0.811, 23.724]]}, "structure_relaxed_in_r2scan": {"lattice_angstrom": [[0.0, 5.808, 0.0], [-6.077, 0.0, 0.0], [0.084, -0.427, 41.049]], "species": ["Ga", "Ga", "Ga", "Ga", "Ga", "Ga", "Er", "Er", "O", "O", "O", "Ga", "Er", "Ga", "O", "O", "O", "O", "Ga", "Ga", "Ga", "Ga", "O", "O", "O", "O", "O", "O", "O", "O", "Ga", "Ga", "Ga", "Ga", "O", "O", "O", "O", "Ga", "Ga", "Ga", "Ga", "O", "O", "O", "O", "O", "O", "O", "O", "Ga", "Ga", "Ga", "Ga", "O", "O", "O", "O", "Ga", "Ga", "Ga", "Ga", "O", "O", "O", "O", "O", "O", "O", "O", "Ga", "Ga", "Ga", "Ga", "O", "O", "O", "O", "Ga", "Ga", "Er", "O", "O", "O", "O", "Er", "Er", "Ga", "Ga", "Ga", "Er", "Ga", "Ga", "Ga", "Ga", "Ga", "Ga", "Er", "Er", "Ga", "Ga", "Ga", "Ga", "Ga", "Ga", "Er", "Er"], "cartesian_positions_angstrom": [[-2.809, 2.753, -15.34], [-0.23, 2.752, -15.34], [-2.767, 5.268, -15.337], [-0.271, 5.267, -15.338], [-4.558, 1.09, -15.77], [-1.52, 3.862, -13.401], [-1.518, 0.97, -12.858], [-4.557, 4.977, -12.813], [-5.908, 0.48, -11.704], [-3.204, 0.478, -11.703], [-4.556, 3.868, -10.931], [-2.787, 4.542, -10.142], [-4.556, 1.415, -10.154], [-0.248, 4.541, -10.141], [-5.915, 0.12, -8.988], [-3.196, 0.121, -8.988], [-3.117, 2.94, -8.85], [-5.995, 2.939, -8.85], [-1.518, 2.882, -7.875], [-4.556, 3.048, -7.627], [-0.009, 5.782, -7.104], [-3.027, 5.782, -7.104], [-1.518, 4.531, -7.052], [-1.518, 1.338, -6.882], [-4.556, 1.391, -6.838], [-4.556, 4.616, -6.796], [-3.015, 0.169, -5.039], [-0.023, 0.169, -5.039], [-3.038, 2.77, -4.931], [0.0, 2.77, -4.931], [-1.519, 1.561, -4.864], [-4.557, 1.561, -4.864], [-3.038, 4.38, -4.054], [0.0, 4.38, -4.054], [-1.519, 4.423, -3.02], [-4.557, 4.423, -3.02], [-1.519, 1.426, -2.931], [-4.557, 1.426, -2.931], [0.0, 1.469, -1.897], [-3.038, 1.469, -1.897], [-1.519, 4.288, -1.087], [-4.557, 4.288, -1.087], [0.0, 3.079, -1.02], [-3.038, 3.079, -1.02], [0.0, 5.69, -0.913], [-3.038, 5.69, -0.913], [-1.519, 4.504, 0.913], [-4.557, 4.504, 0.913], [-1.519, 1.308, 1.02], [-4.557, 1.308, 1.02], [0.0, 0.099, 1.087], [-3.038, 0.099, 1.087], [-1.519, 2.918, 1.897], [-4.557, 2.918, 1.897], [0.0, 2.961, 2.931], [-3.038, 2.961, 2.931], [0.0, 5.772, 3.02], [-3.038, 5.772, 3.02], [-4.557, 0.006, 4.054], [-1.519, 0.006, 4.054], [0.0, 2.826, 4.864], [-3.038, 2.826, 4.864], [-4.557, 1.616, 4.931], [-1.519, 1.616, 4.931], [-4.556, 4.228, 5.043], [-1.517, 4.23, 5.055], [-6.068, 3.068, 6.89], [-3.041, 3.068, 6.889], [-6.072, 5.637, 7.005], [-3.033, 5.639, 7.001], [-4.552, 4.445, 7.044], [-1.516, 4.443, 7.076], [-3.104, 1.464, 7.844], [-6.005, 1.464, 7.842], [-1.516, 1.458, 8.774], [-4.555, 1.543, 8.952], [-4.542, 4.46, 9.041], [-1.511, 4.312, 9.151], [-3.087, 4.582, 10.126], [-6.005, 4.584, 10.111], [-1.507, 1.863, 10.825], [-0.073, 0.206, 11.315], [-2.927, 6.01, 11.33], [-3.061, 3.238, 11.416], [0.039, 3.252, 11.415], [-4.545, 1.628, 12.048], [-1.471, 4.942, 12.88], [-1.445, 2.324, 14.25], [-3.229, 0.626, 14.848], [0.326, 0.615, 14.839], [-4.48, 3.618, 15.131], [-0.185, 4.945, 16.989], [-2.706, 2.242, 16.957], [-2.696, 4.946, 16.989], [-0.178, 2.24, 16.953], [-4.479, 0.685, 18.283], [-1.44, 3.622, 19.239], [-4.478, 3.602, 19.163], [-1.438, 0.71, 19.258], [-2.876, 4.958, 21.362], [0.048, 2.187, 21.322], [0.005, 4.958, 21.361], [-2.92, 2.188, 21.322], [-4.473, 0.642, 22.769], [-1.434, 3.568, 23.404], [-4.473, 3.569, 23.586], [-1.434, 0.694, 23.538]]}}], "notes_on_the_results": {"notes": ["in cell 1 one or more of the contact's atoms have at least four O neighbours, as in their oxide, which the mixed layer's thickness can miss; the barrier is that of this reacted interface", "at electron barriers under 0.31 eV the Fermi level is inside r²SCAN's own conduction band, whose electrons may hold the barrier up", "in its cell the two crystals have mixed, so the interface isn't abrupt: the barrier there is that of the mixed layer found, and not of the contact's own crystal and face, and the interface energy includes the heat of that reaction, as far as this thin cell and short search let it go", "the search could add or remove atoms at the chemical potentials given, as if from a reservoir, and the interface energy includes what that gained; had the two crystals been their only source, with pure elements left over, the same cells would give −0.28 J/m², or less if those elements reacted in turn", "the valence edge is the highest level on the k-mesh, without spin–orbit coupling, so the gap and the hole barrier may be a little over this method's converged values", "the bulk lattices, and any relaxation that isn't's, with its printed forces, are from older builds, which hold a lanthanide's 4f shell in the core by other PAW files: pslibrary's, with an added f projector"]}, "run_times": ["structure search with the learned potential PET-MAD (107 atoms): 433 s on 16 vCPUs (AMD EPYC).", "r²SCAN relaxation (107 atoms): 144 s on 16 vCPUs (AMD EPYC).", "r²SCAN single point of a contact's cell (107 atoms): 80 s on 16 vCPUs (AMD EPYC).", "r²SCAN single point of the bulk semiconductor in the DFT code (10 atoms): 6 s on 16 vCPUs (AMD EPYC).", "r²SCAN single points of the bulk references in the DFT code, 5 runs (2 to 10 atoms): 3 to 8 s each on 8 vCPUs (AMD EPYC, Intel Xeon)."]}